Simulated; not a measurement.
{"material": "amorphous Y₀.₇B₀.₃O₁.₀₉N₀.₂₇ on 4H-SiC", "family": "amorphous insulators on GaN and silicon carbide", "design": {"channel": "4H-SiC", "host": "Y", "guest": "B", "share": 0.3, "nitrogen": 0.2}, "what": "one periodic stack of amorphous Y₀.₇B₀.₃O₁.₀₉N₀.₂₇ and 4H-SiC(0001), with two interfaces", "formula": "Y31B13C120H24N14O57Si120", "method": "Quenched from the melt with the learned potential PET-MAD, and partly relaxed in r²SCAN with the channel's inner planes held. The barriers use this stack's line-up, HSE06 edges for the channel, and dielectric-dependent PBE0 edges for the vibrating glass. The channel is two mirrored halves, whose backs are capped with hydrogen and face each other across a gap.", "check_against_measurements": {"summary": "Barriers for holes were compared with 18 photoemission values from three groups, mostly of simple oxides on GaN. A change of insulator within one group's values was 0.63 eV off, against 1.03 eV for predicting no change, but among the metal oxides alone it was hardly better than predicting no change. Barriers for electrons failed the same check (1.6 eV off, no better than no change), and oxynitrides, the interface's own dipole and the other properties are unchecked.", "properties": {"barrier for holes": {"bar": "missed, with an error in a change of 0.63 eV, where 0.5 was allowed and predicting no change gives 1.03", "least_change_taken_as_resolved": "0.65 eV"}}, "failed": {"barrier for electrons": "an error in a change of 1.63 eV, against a bar of 0.50 and 1.60 for predicting no change"}}, "known_limit": "Against 12 measured cases on GaN and SiC, ten of this method's conduction edges were within about 0.8 eV, as often high as low. MgO's was about 3 eV too low, and that of an oxide of Al and Ti 1.5 eV too high. So a change in the barrier for electrons between insulators was no better than predicting none.", "caveats": ["By our own rule, a cell is partly crystallised if its cations' strongest Bragg peak is over half a perfect crystal's. Glassy ones have 0.15 to 0.4 of it, and some lie between.", "The hybrid's gaps of these glasses can miss those of real films by about 2 eV either way. Silica's is 9.9 eV against a measured 8.9 (Afanas'ev and Stesmans, 2000), and MgO's barriers on GaN are 2.3 eV for holes and 0.1 for electrons, against a measured 1.2 and 2.8 (Supardan and colleagues, 2019)."], "quench_ps": 13.8, "partly_crystallised": false, "strongest_bragg_peak_of_the_cations": 0.177, "barriers_ev": {"electrons": 0.314, "holes": 1.67}, "r2scan_gap_at_one_k_point_ev": 1.44, "largest_force_left_ev_angstrom": 0.069, "structure_from_learned_potential": {"lattice_angstrom": [[9.228, 5.328, 0.0], [-9.228, 5.328, 0.0], [0.0, 0.0, 45.458]], "sites_fractional": [["Si", 0.9997, 0.5042, 0.6024], ["Si", 0.1646, 0.8339, 0.6034], ["Si", 0.9984, 0.0078, 0.6036], ["Si", 0.1698, 0.3399, 0.6041], ["Si", 0.3322, 0.6688, 0.6042], ["Si", 0.3289, 0.1697, 0.6038], ["Si", 0.5082, 0.5053, 0.6023], ["Si", 0.6631, 0.8312, 0.6024], ["Si", 0.5027, 0.0017, 0.6029], ["Si", 0.6639, 0.3331, 0.6034], ["Si", 0.8324, 0.6691, 0.6017], ["Si", 0.8359, 0.176, 0.6025], ["C", 0.1676, 0.6695, 0.5892], ["C", 0.3333, 0.0029, 0.5905], ["C", 0.1657, 0.1711, 0.5893], ["C", 0.3383, 0.5048, 0.5903], ["C", 0.4977, 0.8332, 0.5891], ["C", 0.4981, 0.3341, 0.5896], ["C", 0.6674, 0.6697, 0.5875], ["C", 0.8301, 0.0031, 0.5899], ["C", 0.6669, 0.1696, 0.5887], ["C", 0.8311, 0.4999, 0.5889], ["C", 0.0004, 0.8388, 0.5895], ["C", 0.0036, 0.3389, 0.5891], ["Si", 0.1671, 0.6673, 0.5476], ["Si", 0.3331, 0.0005, 0.5481], ["Si", 0.1665, 0.1674, 0.5478], ["Si", 0.3343, 0.501, 0.548], ["Si", 0.4992, 0.833, 0.5476], ["Si", 0.4995, 0.3333, 0.5477], ["Si", 0.6665, 0.6671, 0.5468], ["Si", 0.8327, 0.0004, 0.5478], ["Si", 0.6668, 0.1673, 0.5474], ["Si", 0.8327, 0.4995, 0.5475], ["Si", 0.0003, 0.8346, 0.5478], ["Si", 0.0007, 0.3342, 0.5476], ["C", 0.1667, 0.5, 0.5337], ["C", 0.3333, 0.8333, 0.5337], ["C", 0.1667, 1.0, 0.5337], ["C", 0.3333, 0.3333, 0.5337], ["C", 0.5, 0.6667, 0.5337], ["C", 0.5, 0.1667, 0.5337], ["C", 0.6667, 0.5, 0.5337], ["C", 0.8333, 0.8333, 0.5337], ["C", 0.6667, 1.0, 0.5337], ["C", 0.8333, 0.3333, 0.5337], ["C", 0.0, 0.6667, 0.5337], ["C", 0.0, 0.1667, 0.5337], ["Si", 0.1667, 0.5, 0.4921], ["Si", 0.3333, 0.8333, 0.4921], ["Si", 0.1667, 1.0, 0.4921], ["Si", 0.3333, 0.3333, 0.4921], ["Si", 0.5, 0.6667, 0.4921], ["Si", 0.5, 0.1667, 0.4921], ["Si", 0.6667, 0.5, 0.4921], ["Si", 0.8333, 0.8333, 0.4921], ["Si", 0.6667, 1.0, 0.4921], ["Si", 0.8333, 0.3333, 0.4921], ["Si", 0.0, 0.6667, 0.4921], ["Si", 0.0, 0.1667, 0.4921], ["C", 0.1667, 0.6667, 0.4782], ["C", 0.3333, 0.0, 0.4782], ["C", 0.1667, 0.1667, 0.4782], ["C", 0.3333, 0.5, 0.4782], ["C", 0.5, 0.8333, 0.4782], ["C", 0.5, 0.3333, 0.4782], ["C", 0.6667, 0.6667, 0.4782], ["C", 0.8333, 0.0, 0.4782], ["C", 0.6667, 0.1667, 0.4782], ["C", 0.8333, 0.5, 0.4782], ["C", 0.0, 0.8333, 0.4782], ["C", 0.0, 0.3333, 0.4782], ["Si", 0.1667, 0.6667, 0.4367], ["Si", 0.3333, 0.0, 0.4367], ["Si", 0.1667, 0.1667, 0.4367], ["Si", 0.3333, 0.5, 0.4367], ["Si", 0.5, 0.8333, 0.4367], ["Si", 0.5, 0.3333, 0.4367], ["Si", 0.6667, 0.6667, 0.4367], ["Si", 0.8333, 0.0, 0.4367], ["Si", 0.6667, 0.1667, 0.4367], ["Si", 0.8333, 0.5, 0.4367], ["Si", 0.0, 0.8333, 0.4367], ["Si", 0.0, 0.3333, 0.4367], ["C", 1.0, 0.5, 0.423], ["C", 0.1667, 0.8333, 0.423], ["C", 0.0, 0.0, 0.423], ["C", 0.1667, 0.3333, 0.423], ["C", 0.3333, 0.6667, 0.423], ["C", 0.3333, 0.1667, 0.423], ["C", 0.5, 0.5, 0.423], ["C", 0.6667, 0.8333, 0.423], ["C", 0.5, 1.0, 0.423], ["C", 0.6667, 0.3333, 0.423], ["C", 0.8333, 0.6667, 0.423], ["C", 0.8333, 0.1667, 0.423], ["Si", 1.0, 0.5, 0.3813], ["Si", 0.1667, 0.8333, 0.3813], ["Si", 0.0, 0.0, 0.3813], ["Si", 0.1667, 0.3333, 0.3813], ["Si", 0.3333, 0.6667, 0.3813], ["Si", 0.3333, 0.1667, 0.3813], ["Si", 0.5, 0.5, 0.3813], ["Si", 0.6667, 0.8333, 0.3813], ["Si", 0.5, 1.0, 0.3813], ["Si", 0.6667, 0.3333, 0.3813], ["Si", 0.8333, 0.6667, 0.3813], ["Si", 0.8333, 0.1667, 0.3813], ["C", 0.1667, 0.6667, 0.3674], ["C", 0.3333, 0.0, 0.3674], ["C", 0.1667, 0.1667, 0.3674], ["C", 0.3333, 0.5, 0.3674], ["C", 0.5, 0.8333, 0.3674], ["C", 0.5, 0.3333, 0.3674], ["C", 0.6667, 0.6667, 0.3674], ["C", 0.8333, 0.0, 0.3674], ["C", 0.6667, 0.1667, 0.3674], ["C", 0.8333, 0.5, 0.3674], ["C", 0.0, 0.8333, 0.3674], ["C", 0.0, 0.3333, 0.3674], ["H", 0.1667, 0.6667, 0.3439], ["H", 0.3333, 0.0, 0.3439], ["H", 0.1667, 0.1667, 0.3439], ["H", 0.3333, 0.5, 0.3439], ["H", 0.5, 0.8333, 0.3439], ["H", 0.5, 0.3333, 0.3439], ["H", 0.6667, 0.6667, 0.3439], ["H", 0.8333, 0.0, 0.3439], ["H", 0.6667, 0.1667, 0.3439], ["H", 0.8333, 0.5, 0.3439], ["H", 0.0, 0.8333, 0.3439], ["H", 0.0, 0.3333, 0.3439], ["Si", 0.0014, 0.5006, 0.0004], ["Si", 0.1685, 0.8301, 0.9947], ["Si", 0.0037, 0.0099, 0.9961], ["Si", 0.1684, 0.3391, 0.0012], ["Si", 0.3321, 0.6636, 0.0013], ["Si", 0.3375, 0.168, 0.9969], ["Si", 0.4973, 0.5035, 0.9991], ["Si", 0.6766, 0.8338, 0.0004], ["Si", 0.5164, 0.9959, 0.9961], ["Si", 0.6615, 0.33, 0.9998], ["Si", 0.8314, 0.664, 0.0049], ["Si", 0.8372, 0.1761, 0.0003], ["C", 0.166, 0.6684, 0.0135], ["C", 0.3388, 0.9983, 0.0096], ["C", 0.1709, 0.1686, 0.0125], ["C", 0.3338, 0.5011, 0.0155], ["C", 0.5049, 0.8292, 0.0134], ["C", 0.4984, 0.3344, 0.0131], ["C", 0.6671, 0.6659, 0.0152], ["C", 0.8373, 0.006, 0.0131], ["C", 0.6677, 0.1678, 0.0138], ["C", 0.8319, 0.4963, 0.014], ["C", 0.0028, 0.8366, 0.0111], ["C", 0.0016, 0.3371, 0.0152], ["Si", 0.1666, 0.6676, 0.055], ["Si", 0.3345, 0.9994, 0.0532], ["Si", 0.1676, 0.1665, 0.0544], ["Si", 0.3335, 0.5001, 0.0559], ["Si", 0.5011, 0.8331, 0.0549], ["Si", 0.4987, 0.3327, 0.0547], ["Si", 0.6662, 0.6664, 0.0562], ["Si", 0.8344, 0.0015, 0.0548], ["Si", 0.666, 0.1662, 0.055], ["Si", 0.8328, 0.4989, 0.0559], ["Si", 0.0012, 0.8347, 0.0544], ["Si", 0.0003, 0.3341, 0.0559], ["C", 0.1667, 0.5, 0.0691], ["C", 0.3333, 0.8333, 0.0691], ["C", 0.1667, 1.0, 0.0691], ["C", 0.3333, 0.3333, 0.0691], ["C", 0.5, 0.6667, 0.0691], ["C", 0.5, 0.1667, 0.0691], ["C", 0.6667, 0.5, 0.0691], ["C", 0.8333, 0.8333, 0.0691], ["C", 0.6667, 1.0, 0.0691], ["C", 0.8333, 0.3333, 0.0691], ["C", 0.0, 0.6667, 0.0691], ["C", 0.0, 0.1667, 0.0691], ["Si", 0.1667, 0.5, 0.1108], ["Si", 0.3333, 0.8333, 0.1108], ["Si", 0.1667, 1.0, 0.1108], ["Si", 0.3333, 0.3333, 0.1108], ["Si", 0.5, 0.6667, 0.1108], ["Si", 0.5, 0.1667, 0.1108], ["Si", 0.6667, 0.5, 0.1108], ["Si", 0.8333, 0.8333, 0.1108], ["Si", 0.6667, 1.0, 0.1108], ["Si", 0.8333, 0.3333, 0.1108], ["Si", 0.0, 0.6667, 0.1108], ["Si", 0.0, 0.1667, 0.1108], ["C", 0.1667, 0.6667, 0.1247], ["C", 0.3333, 0.0, 0.1247], ["C", 0.1667, 0.1667, 0.1247], ["C", 0.3333, 0.5, 0.1247], ["C", 0.5, 0.8333, 0.1247], ["C", 0.5, 0.3333, 0.1247], ["C", 0.6667, 0.6667, 0.1247], ["C", 0.8333, 0.0, 0.1247], ["C", 0.6667, 0.1667, 0.1247], ["C", 0.8333, 0.5, 0.1247], ["C", 0.0, 0.8333, 0.1247], ["C", 0.0, 0.3333, 0.1247], ["Si", 0.1667, 0.6667, 0.1662], ["Si", 0.3333, 0.0, 0.1662], ["Si", 0.1667, 0.1667, 0.1662], ["Si", 0.3333, 0.5, 0.1662], ["Si", 0.5, 0.8333, 0.1662], ["Si", 0.5, 0.3333, 0.1662], ["Si", 0.6667, 0.6667, 0.1662], ["Si", 0.8333, 0.0, 0.1662], ["Si", 0.6667, 0.1667, 0.1662], ["Si", 0.8333, 0.5, 0.1662], ["Si", 0.0, 0.8333, 0.1662], ["Si", 0.0, 0.3333, 0.1662], ["C", 1.0, 0.5, 0.1799], ["C", 0.1667, 0.8333, 0.1799], ["C", 0.0, 0.0, 0.1799], ["C", 0.1667, 0.3333, 0.1799], ["C", 0.3333, 0.6667, 0.1799], ["C", 0.3333, 0.1667, 0.1799], ["C", 0.5, 0.5, 0.1799], ["C", 0.6667, 0.8333, 0.1799], ["C", 0.5, 1.0, 0.1799], ["C", 0.6667, 0.3333, 0.1799], ["C", 0.8333, 0.6667, 0.1799], ["C", 0.8333, 0.1667, 0.1799], ["Si", 1.0, 0.5, 0.2216], ["Si", 0.1667, 0.8333, 0.2216], ["Si", 0.0, 0.0, 0.2216], ["Si", 0.1667, 0.3333, 0.2216], ["Si", 0.3333, 0.6667, 0.2216], ["Si", 0.3333, 0.1667, 0.2216], ["Si", 0.5, 0.5, 0.2216], ["Si", 0.6667, 0.8333, 0.2216], ["Si", 0.5, 1.0, 0.2216], ["Si", 0.6667, 0.3333, 0.2216], ["Si", 0.8333, 0.6667, 0.2216], ["Si", 0.8333, 0.1667, 0.2216], ["C", 0.1667, 0.6667, 0.2354], ["C", 0.3333, 0.0, 0.2354], ["C", 0.1667, 0.1667, 0.2354], ["C", 0.3333, 0.5, 0.2354], ["C", 0.5, 0.8333, 0.2354], ["C", 0.5, 0.3333, 0.2354], ["C", 0.6667, 0.6667, 0.2354], ["C", 0.8333, 0.0, 0.2354], ["C", 0.6667, 0.1667, 0.2354], ["C", 0.8333, 0.5, 0.2354], ["C", 0.0, 0.8333, 0.2354], ["C", 0.0, 0.3333, 0.2354], ["H", 0.1667, 0.6667, 0.259], ["H", 0.3333, 0.0, 0.259], ["H", 0.1667, 0.1667, 0.259], ["H", 0.3333, 0.5, 0.259], ["H", 0.5, 0.8333, 0.259], ["H", 0.5, 0.3333, 0.259], ["H", 0.6667, 0.6667, 0.259], ["H", 0.8333, 0.0, 0.259], ["H", 0.6667, 0.1667, 0.259], ["H", 0.8333, 0.5, 0.259], ["H", 0.0, 0.8333, 0.259], ["H", 0.0, 0.3333, 0.259], ["Y", 0.1676, 0.622, 0.9313], ["Y", 0.7825, 0.6007, 0.8038], ["O", 0.6518, 0.3223, 0.6396], ["O", 0.7559, 0.4532, 0.7141], ["Y", 0.9316, 0.7838, 0.9437], ["O", 0.544, 0.5214, 0.6394], ["O", 0.001, 0.093, 0.8185], ["O", 0.7182, 0.2357, 0.7604], ["Y", 0.8042, 0.0256, 0.936], ["Y", 0.5431, 0.4552, 0.7277], ["Y", 0.8001, 0.2171, 0.8065], ["O", 0.3957, 0.1439, 0.821], ["Y", 0.1497, 0.6481, 0.6723], ["B", 0.0789, 0.235, 0.8298], ["Y", 0.2705, 0.0426, 0.7344], ["N", 0.1559, 0.815, 0.9563], ["N", 0.0855, 0.0396, 0.7051], ["N", 0.5576, 0.5113, 0.8314], ["Y", 0.7092, 0.0066, 0.6654], ["O", 0.2094, 0.1174, 0.7747], ["O", 0.0239, 0.4427, 0.697], ["O", 0.4359, 0.0517, 0.889], ["O", 0.9621, 0.6978, 0.8389], ["O", 0.9911, 0.4346, 0.8949], ["B", 0.5781, 0.2096, 0.7604], ["O", 0.3677, 0.3083, 0.9001], ["O", 0.1664, 0.819, 0.7564], ["O", 0.9638, 0.256, 0.7703], ["Y", 0.4842, 0.8871, 0.8704], ["N", 0.5497, 0.9837, 0.9597], ["Y", 0.1785, 0.2241, 0.9351], ["O", 0.3397, 0.4843, 0.7057], ["Y", 0.9018, 0.011, 0.8694], ["O", 0.84, 0.1941, 0.6385], ["O", 0.2578, 0.6334, 0.8612], ["N", 0.5124, 0.8421, 0.6968], ["O", 0.5174, 0.004, 0.6386], ["N", 0.4974, 0.5276, 0.9629], ["N", 0.7975, 0.5467, 0.9166], ["Y", 0.647, 0.0088, 0.736], ["O", 0.2166, 0.5525, 0.7433], ["Y", 0.9595, 0.4257, 0.7426], ["B", 0.9593, 0.0375, 0.7066], ["B", 0.0556, 0.3472, 0.9006], ["N", 0.8393, 0.0408, 0.7089], ["N", 0.3014, 0.9068, 0.6946], ["O", 0.515, 0.7791, 0.7583], ["Y", 0.4828, 0.6485, 0.6712], ["O", 0.826, 0.4174, 0.8178], ["O", 0.3265, 0.6643, 0.641], ["Y", 0.9874, 0.0696, 0.7681], ["Y", 0.4727, 0.1382, 0.669], ["O", 0.6874, 0.9589, 0.8902], ["O", 0.7547, 0.9188, 0.7687], ["B", 0.4357, 0.0375, 0.8181], ["O", 0.3223, 0.1738, 0.6404], ["O", 0.9462, 0.6593, 0.6919], ["O", 0.211, 0.5915, 0.8111], ["O", 0.3494, 0.4303, 0.7556], ["Y", 0.2217, 0.2491, 0.6752], ["Y", 0.019, 0.524, 0.8463], ["B", 0.8004, 0.5784, 0.6981], ["Y", 0.3774, 0.9858, 0.9365], ["O", 0.9946, 0.2931, 0.8379], ["O", 0.7307, 0.7711, 0.8357], ["O", 0.1187, 0.0096, 0.8623], ["O", 0.398, 0.2423, 0.7032], ["O", 1.0, 0.5094, 0.6383], ["N", 0.8188, 0.6666, 0.6386], ["Y", 0.5084, 0.7168, 0.9382], ["Y", 0.341, 0.1571, 0.8677], ["O", 0.5554, 0.6087, 0.8998], ["O", 0.3458, 0.1747, 0.9598], ["O", 0.992, 0.5004, 0.9643], ["O", 0.1833, 0.3508, 0.6397], ["N", 0.0012, 0.0164, 0.9586], ["Y", 0.3819, 0.3304, 0.7969], ["Y", 0.7639, 0.6538, 0.8781], ["O", 0.998, 0.0219, 0.6396], ["O", 0.5441, 0.3164, 0.7655], ["O", 0.3196, 0.898, 0.814], ["O", 0.846, 0.2018, 0.9647], ["B", 0.584, 0.6616, 0.832], ["N", 0.4667, 0.694, 0.8327], ["Y", 0.371, 0.4898, 0.8719], ["O", 0.9685, 0.8241, 0.7807], ["B", 0.0259, 0.7479, 0.7665], ["O", 0.6571, 0.3314, 0.9638], ["O", 0.2269, 0.3042, 0.8346], ["O", 0.2031, 0.4358, 0.9075], ["B", 0.2972, 0.49, 0.7357], ["O", 0.6541, 0.6543, 0.7644], ["B", 0.4058, 0.8739, 0.696], ["Y", 0.1184, 0.9259, 0.8196], ["O", 0.9458, 0.6006, 0.7668], ["O", 0.6631, 0.1559, 0.6922], ["B", 0.689, 0.5936, 0.6539], ["O", 0.4753, 0.0672, 0.7539], ["N", 0.9838, 0.195, 0.9036], ["O", 0.1641, 0.3549, 0.9663], ["O", 0.3189, 0.656, 0.9656], ["B", 0.6419, 0.7763, 0.7651], ["Y", 0.9982, 0.8518, 0.6651], ["Y", 0.8279, 0.3623, 0.9334], ["O", 0.1525, 0.8214, 0.6395], ["B", 0.3151, 0.6398, 0.8333], ["O", 0.5723, 0.0618, 0.8229], ["Y", 0.3124, 0.7423, 0.7756], ["Y", 0.8329, 0.3568, 0.6702], ["N", 0.681, 0.6003, 0.6861], ["Y", 0.5557, 0.4212, 0.9324], ["O", 0.6473, 0.8161, 0.6385], ["O", 0.369, 0.7859, 0.9118], ["O", 0.8728, 0.8545, 0.9027], ["O", 0.7055, 0.8261, 0.9646]]}, "structure_after_r2scan": {"lattice_angstrom": [[9.228, 5.328, 0.0], [-9.228, 5.328, 0.0], [0.0, 0.0, 45.458]], "sites_fractional": [["Si", 0.9988, 0.5009, 0.6024], ["Si", 0.164, 0.8306, 0.6037], ["Si", 0.0002, 0.006, 0.6039], ["Si", 0.1699, 0.338, 0.604], ["Si", 0.3313, 0.6664, 0.604], ["Si", 0.3293, 0.1662, 0.6031], ["Si", 0.5064, 0.5022, 0.6019], ["Si", 0.6627, 0.8285, 0.6027], ["Si", 0.5021, 0.9989, 0.6029], ["Si", 0.6623, 0.3297, 0.6033], ["Si", 0.8299, 0.6645, 0.6019], ["Si", 0.8353, 0.1729, 0.6028], ["C", 0.1664, 0.6668, 0.5893], ["C", 0.3326, 0.9993, 0.5904], ["C", 0.1658, 0.1691, 0.5893], ["C", 0.3374, 0.5028, 0.5901], ["C", 0.4977, 0.8312, 0.5892], ["C", 0.4977, 0.3319, 0.5893], ["C", 0.6667, 0.6674, 0.5876], ["C", 0.831, 0.0008, 0.5905], ["C", 0.6665, 0.1669, 0.5888], ["C", 0.8306, 0.4972, 0.589], ["C", 0.9995, 0.8359, 0.5901], ["C", 0.0029, 0.3361, 0.5892], ["Si", 0.1669, 0.6668, 0.5477], ["Si", 0.333, 0.9996, 0.5481], ["Si", 0.1663, 0.167, 0.5477], ["Si", 0.3342, 0.5006, 0.5479], ["Si", 0.4992, 0.8325, 0.5477], ["Si", 0.4995, 0.3329, 0.5476], ["Si", 0.6664, 0.6669, 0.5469], ["Si", 0.8328, 1.0, 0.548], ["Si", 0.6668, 0.1669, 0.5475], ["Si", 0.8325, 0.4989, 0.5476], ["Si", 0.0, 0.8341, 0.548], ["Si", 0.0005, 0.3337, 0.5477], ["C", 0.1667, 0.5, 0.5337], ["C", 0.3333, 0.8333, 0.5337], ["C", 0.1667, 1.0, 0.5337], ["C", 0.3333, 0.3333, 0.5337], ["C", 0.5, 0.6667, 0.5337], ["C", 0.5, 0.1667, 0.5337], ["C", 0.6667, 0.5, 0.5337], ["C", 0.8333, 0.8333, 0.5337], ["C", 0.6667, 1.0, 0.5337], ["C", 0.8333, 0.3333, 0.5337], ["C", 0.0, 0.6667, 0.5337], ["C", 0.0, 0.1667, 0.5337], ["Si", 0.1667, 0.5, 0.4921], ["Si", 0.3333, 0.8333, 0.4921], ["Si", 0.1667, 1.0, 0.4921], ["Si", 0.3333, 0.3333, 0.4921], ["Si", 0.5, 0.6667, 0.4921], ["Si", 0.5, 0.1667, 0.4921], ["Si", 0.6667, 0.5, 0.4921], ["Si", 0.8333, 0.8333, 0.4921], ["Si", 0.6667, 1.0, 0.4921], ["Si", 0.8333, 0.3333, 0.4921], ["Si", 0.0, 0.6667, 0.4921], ["Si", 0.0, 0.1667, 0.4921], ["C", 0.1667, 0.6667, 0.4782], ["C", 0.3333, 0.0, 0.4782], ["C", 0.1667, 0.1667, 0.4782], ["C", 0.3333, 0.5, 0.4782], ["C", 0.5, 0.8333, 0.4782], ["C", 0.5, 0.3333, 0.4782], ["C", 0.6667, 0.6667, 0.4782], ["C", 0.8333, 0.0, 0.4782], ["C", 0.6667, 0.1667, 0.4782], ["C", 0.8333, 0.5, 0.4782], ["C", 0.0, 0.8333, 0.4782], ["C", 0.0, 0.3333, 0.4782], ["Si", 0.1667, 0.6667, 0.4367], ["Si", 0.3333, 0.0, 0.4367], ["Si", 0.1667, 0.1667, 0.4367], ["Si", 0.3333, 0.5, 0.4367], ["Si", 0.5, 0.8333, 0.4367], ["Si", 0.5, 0.3333, 0.4367], ["Si", 0.6667, 0.6667, 0.4367], ["Si", 0.8333, 0.0, 0.4367], ["Si", 0.6667, 0.1667, 0.4367], ["Si", 0.8333, 0.5, 0.4367], ["Si", 0.0, 0.8333, 0.4367], ["Si", 0.0, 0.3333, 0.4367], ["C", 1.0, 0.5, 0.423], ["C", 0.1667, 0.8333, 0.423], ["C", 0.0, 0.0, 0.423], ["C", 0.1667, 0.3333, 0.423], ["C", 0.3333, 0.6667, 0.423], ["C", 0.3333, 0.1667, 0.423], ["C", 0.5, 0.5, 0.423], ["C", 0.6667, 0.8333, 0.423], ["C", 0.5, 1.0, 0.423], ["C", 0.6667, 0.3333, 0.423], ["C", 0.8333, 0.6667, 0.423], ["C", 0.8333, 0.1667, 0.423], ["Si", 1.0, 0.5, 0.3813], ["Si", 0.1667, 0.8333, 0.3813], ["Si", 0.0, 0.0, 0.3813], ["Si", 0.1667, 0.3333, 0.3813], ["Si", 0.3333, 0.6667, 0.3813], ["Si", 0.3333, 0.1667, 0.3813], ["Si", 0.5, 0.5, 0.3813], ["Si", 0.6667, 0.8333, 0.3813], ["Si", 0.5, 1.0, 0.3813], ["Si", 0.6667, 0.3333, 0.3813], ["Si", 0.8333, 0.6667, 0.3813], ["Si", 0.8333, 0.1667, 0.3813], ["C", 0.1667, 0.6667, 0.3674], ["C", 0.3333, 0.0, 0.3674], ["C", 0.1667, 0.1667, 0.3674], ["C", 0.3333, 0.5, 0.3674], ["C", 0.5, 0.8333, 0.3674], ["C", 0.5, 0.3333, 0.3674], ["C", 0.6667, 0.6667, 0.3674], ["C", 0.8333, 0.0, 0.3674], ["C", 0.6667, 0.1667, 0.3674], ["C", 0.8333, 0.5, 0.3674], ["C", 0.0, 0.8333, 0.3674], ["C", 0.0, 0.3333, 0.3674], ["H", 0.1667, 0.6667, 0.3439], ["H", 0.3333, 0.0, 0.3439], ["H", 0.1667, 0.1667, 0.3439], ["H", 0.3333, 0.5, 0.3439], ["H", 0.5, 0.8333, 0.3439], ["H", 0.5, 0.3333, 0.3439], ["H", 0.6667, 0.6667, 0.3439], ["H", 0.8333, 0.0, 0.3439], ["H", 0.6667, 0.1667, 0.3439], ["H", 0.8333, 0.5, 0.3439], ["H", 0.0, 0.8333, 0.3439], ["H", 0.0, 0.3333, 0.3439], ["Si", 0.0014, 0.4993, 0.0006], ["Si", 0.1679, 0.8282, 0.9945], ["Si", 0.0012, 0.0086, 0.9961], ["Si", 0.1676, 0.3374, 0.0009], ["Si", 0.3318, 0.6623, 0.0011], ["Si", 0.3358, 0.1667, 0.997], ["Si", 0.4967, 0.5014, 0.9994], ["Si", 0.6746, 0.8328, 0.0004], ["Si", 0.5152, 0.9957, 0.9961], ["Si", 0.6592, 0.3277, 0.0002], ["Si", 0.8309, 0.6631, 0.0091], ["Si", 0.8361, 0.1752, 0.0005], ["C", 0.166, 0.6673, 0.0134], ["C", 0.3372, 0.9973, 0.0095], ["C", 0.1691, 0.1668, 0.0124], ["C", 0.3331, 0.4997, 0.0153], ["C", 0.5038, 0.8285, 0.0133], ["C", 0.4973, 0.3329, 0.0133], ["C", 0.6662, 0.665, 0.0154], ["C", 0.8358, 0.0047, 0.0131], ["C", 0.6668, 0.1668, 0.0139], ["C", 0.8312, 0.4955, 0.0139], ["C", 0.0007, 0.8342, 0.0104], ["C", 0.0013, 0.3359, 0.0151], ["Si", 0.1671, 0.6672, 0.0549], ["Si", 0.3346, 0.9991, 0.0531], ["Si", 0.1672, 0.1667, 0.0543], ["Si", 0.3332, 0.4995, 0.0557], ["Si", 0.5009, 0.833, 0.0548], ["Si", 0.4981, 0.3322, 0.0548], ["Si", 0.6652, 0.666, 0.0566], ["Si", 0.8341, 0.0018, 0.0548], ["Si", 0.6655, 0.1657, 0.055], ["Si", 0.8325, 0.498, 0.0563], ["Si", 0.001, 0.8345, 0.0552], ["Si", 0.0006, 0.3339, 0.0557], ["C", 0.1667, 0.5, 0.0691], ["C", 0.3333, 0.8333, 0.0691], ["C", 0.1667, 1.0, 0.0691], ["C", 0.3333, 0.3333, 0.0691], ["C", 0.5, 0.6667, 0.0691], ["C", 0.5, 0.1667, 0.0691], ["C", 0.6667, 0.5, 0.0691], ["C", 0.8333, 0.8333, 0.0691], ["C", 0.6667, 1.0, 0.0691], ["C", 0.8333, 0.3333, 0.0691], ["C", 0.0, 0.6667, 0.0691], ["C", 0.0, 0.1667, 0.0691], ["Si", 0.1667, 0.5, 0.1108], ["Si", 0.3333, 0.8333, 0.1108], ["Si", 0.1667, 1.0, 0.1108], ["Si", 0.3333, 0.3333, 0.1108], ["Si", 0.5, 0.6667, 0.1108], ["Si", 0.5, 0.1667, 0.1108], ["Si", 0.6667, 0.5, 0.1108], ["Si", 0.8333, 0.8333, 0.1108], ["Si", 0.6667, 1.0, 0.1108], ["Si", 0.8333, 0.3333, 0.1108], ["Si", 0.0, 0.6667, 0.1108], ["Si", 0.0, 0.1667, 0.1108], ["C", 0.1667, 0.6667, 0.1247], ["C", 0.3333, 0.0, 0.1247], ["C", 0.1667, 0.1667, 0.1247], ["C", 0.3333, 0.5, 0.1247], ["C", 0.5, 0.8333, 0.1247], ["C", 0.5, 0.3333, 0.1247], ["C", 0.6667, 0.6667, 0.1247], ["C", 0.8333, 0.0, 0.1247], ["C", 0.6667, 0.1667, 0.1247], ["C", 0.8333, 0.5, 0.1247], ["C", 0.0, 0.8333, 0.1247], ["C", 0.0, 0.3333, 0.1247], ["Si", 0.1667, 0.6667, 0.1662], ["Si", 0.3333, 0.0, 0.1662], ["Si", 0.1667, 0.1667, 0.1662], ["Si", 0.3333, 0.5, 0.1662], ["Si", 0.5, 0.8333, 0.1662], ["Si", 0.5, 0.3333, 0.1662], ["Si", 0.6667, 0.6667, 0.1662], ["Si", 0.8333, 0.0, 0.1662], ["Si", 0.6667, 0.1667, 0.1662], ["Si", 0.8333, 0.5, 0.1662], ["Si", 0.0, 0.8333, 0.1662], ["Si", 0.0, 0.3333, 0.1662], ["C", 1.0, 0.5, 0.1799], ["C", 0.1667, 0.8333, 0.1799], ["C", 0.0, 0.0, 0.1799], ["C", 0.1667, 0.3333, 0.1799], ["C", 0.3333, 0.6667, 0.1799], ["C", 0.3333, 0.1667, 0.1799], ["C", 0.5, 0.5, 0.1799], ["C", 0.6667, 0.8333, 0.1799], ["C", 0.5, 1.0, 0.1799], ["C", 0.6667, 0.3333, 0.1799], ["C", 0.8333, 0.6667, 0.1799], ["C", 0.8333, 0.1667, 0.1799], ["Si", 1.0, 0.5, 0.2216], ["Si", 0.1667, 0.8333, 0.2216], ["Si", 0.0, 0.0, 0.2216], ["Si", 0.1667, 0.3333, 0.2216], ["Si", 0.3333, 0.6667, 0.2216], ["Si", 0.3333, 0.1667, 0.2216], ["Si", 0.5, 0.5, 0.2216], ["Si", 0.6667, 0.8333, 0.2216], ["Si", 0.5, 1.0, 0.2216], ["Si", 0.6667, 0.3333, 0.2216], ["Si", 0.8333, 0.6667, 0.2216], ["Si", 0.8333, 0.1667, 0.2216], ["C", 0.1667, 0.6667, 0.2354], ["C", 0.3333, 0.0, 0.2354], ["C", 0.1667, 0.1667, 0.2354], ["C", 0.3333, 0.5, 0.2354], ["C", 0.5, 0.8333, 0.2354], ["C", 0.5, 0.3333, 0.2354], ["C", 0.6667, 0.6667, 0.2354], ["C", 0.8333, 0.0, 0.2354], ["C", 0.6667, 0.1667, 0.2354], ["C", 0.8333, 0.5, 0.2354], ["C", 0.0, 0.8333, 0.2354], ["C", 0.0, 0.3333, 0.2354], ["H", 0.1667, 0.6667, 0.259], ["H", 0.3333, 0.0, 0.259], ["H", 0.1667, 0.1667, 0.259], ["H", 0.3333, 0.5, 0.259], ["H", 0.5, 0.8333, 0.259], ["H", 0.5, 0.3333, 0.259], ["H", 0.6667, 0.6667, 0.259], ["H", 0.8333, 0.0, 0.259], ["H", 0.6667, 0.1667, 0.259], ["H", 0.8333, 0.5, 0.259], ["H", 0.0, 0.8333, 0.259], ["H", 0.0, 0.3333, 0.259], ["Y", 0.1648, 0.6155, 0.9316], ["Y", 0.7743, 0.5933, 0.8049], ["O", 0.6474, 0.3164, 0.6395], ["O", 0.7459, 0.4431, 0.7162], ["Y", 0.928, 0.7803, 0.9432], ["O", 0.5388, 0.5155, 0.6391], ["O", 0.9806, 0.0856, 0.8192], ["O", 0.6961, 0.2161, 0.762], ["Y", 0.798, 0.0222, 0.9367], ["Y", 0.5248, 0.4377, 0.7267], ["Y", 0.7909, 0.2098, 0.8072], ["O", 0.4003, 0.1393, 0.8203], ["Y", 0.1471, 0.6378, 0.6725], ["B", 0.0669, 0.2293, 0.8293], ["Y", 0.2662, 0.0382, 0.7354], ["N", 0.1526, 0.8115, 0.9563], ["N", 0.0722, 0.0141, 0.7064], ["N", 0.5447, 0.4957, 0.8322], ["Y", 0.7039, 0.0014, 0.6659], ["O", 0.192, 0.0975, 0.7772], ["O", 0.0161, 0.4329, 0.6973], ["O", 0.4347, 0.0455, 0.8889], ["O", 0.9545, 0.6912, 0.8393], ["O", 0.9833, 0.4271, 0.8954], ["B", 0.5531, 0.1773, 0.7606], ["O", 0.3575, 0.2948, 0.9001], ["O", 0.1539, 0.8136, 0.7583], ["O", 0.9435, 0.2384, 0.7696], ["Y", 0.4786, 0.8758, 0.8705], ["N", 0.549, 0.9841, 0.9596], ["Y", 0.1715, 0.2158, 0.9347], ["O", 0.3409, 0.4927, 0.7073], ["Y", 0.8972, 0.0013, 0.8696], ["O", 0.8379, 0.1881, 0.6389], ["O", 0.2489, 0.6232, 0.8619], ["N", 0.5085, 0.8351, 0.697], ["O", 0.5152, 0.9993, 0.6387], ["N", 0.5019, 0.5274, 0.9631], ["N", 0.7899, 0.5422, 0.918], ["Y", 0.6408, 0.9918, 0.7366], ["O", 0.2033, 0.5421, 0.7447], ["Y", 0.9443, 0.4134, 0.7423], ["B", 0.9496, 0.0188, 0.7075], ["B", 0.0472, 0.3387, 0.9004], ["N", 0.8341, 0.0312, 0.7092], ["N", 0.2978, 0.9004, 0.6961], ["O", 0.5017, 0.7584, 0.7589], ["Y", 0.4753, 0.6394, 0.6708], ["O", 0.8137, 0.4091, 0.8188], ["O", 0.3238, 0.6599, 0.6407], ["Y", 0.9716, 0.0527, 0.7689], ["Y", 0.4672, 0.1299, 0.669], ["O", 0.6776, 0.9361, 0.8921], ["O", 0.7426, 0.8942, 0.7678], ["B", 0.4344, 0.0285, 0.8194], ["O", 0.3211, 0.1649, 0.6395], ["O", 0.9363, 0.6435, 0.6922], ["O", 0.2027, 0.5912, 0.8114], ["O", 0.3297, 0.4109, 0.7556], ["Y", 0.1972, 0.2153, 0.6715], ["Y", 0.0117, 0.5191, 0.8464], ["B", 0.7905, 0.5645, 0.699], ["Y", 0.3748, 0.9806, 0.936], ["O", 0.9893, 0.2941, 0.8377], ["O", 0.7188, 0.7557, 0.8362], ["O", 0.1192, 0.0066, 0.8608], ["O", 0.3792, 0.2293, 0.7016], ["O", 0.9977, 0.5036, 0.6384], ["N", 0.8132, 0.6569, 0.6389], ["Y", 0.5078, 0.711, 0.9374], ["Y", 0.3429, 0.1519, 0.8669], ["O", 0.5441, 0.5941, 0.8997], ["O", 0.343, 0.1736, 0.96], ["O", 0.989, 0.4986, 0.9645], ["O", 0.1837, 0.3487, 0.6397], ["N", 0.996, 0.0107, 0.9585], ["Y", 0.3713, 0.3191, 0.7966], ["Y", 0.7536, 0.6416, 0.8785], ["O", 0.0076, 0.0214, 0.6406], ["O", 0.5023, 0.273, 0.7616], ["O", 0.3164, 0.8897, 0.8166], ["O", 0.8447, 0.2006, 0.9648], ["B", 0.5717, 0.6464, 0.8323], ["N", 0.4552, 0.6791, 0.8336], ["Y", 0.3591, 0.4774, 0.8714], ["O", 0.9518, 0.8104, 0.7817], ["B", 0.0121, 0.7373, 0.7672], ["O", 0.6529, 0.3277, 0.9643], ["O", 0.2147, 0.2932, 0.8334], ["O", 0.1945, 0.4251, 0.9076], ["B", 0.2873, 0.4834, 0.7364], ["O", 0.6359, 0.6288, 0.7651], ["B", 0.4013, 0.866, 0.697], ["Y", 0.117, 0.92, 0.8183], ["O", 0.9358, 0.59, 0.7674], ["O", 0.6595, 0.152, 0.6927], ["B", 0.6818, 0.5831, 0.6537], ["O", 0.4576, 0.0297, 0.7563], ["N", 0.9736, 0.1859, 0.9031], ["O", 0.1632, 0.3503, 0.9659], ["O", 0.3202, 0.6541, 0.9654], ["B", 0.6268, 0.7527, 0.7651], ["Y", 0.9892, 0.8357, 0.6652], ["Y", 0.8234, 0.3592, 0.9341], ["O", 0.1501, 0.8155, 0.64], ["B", 0.3053, 0.6322, 0.8336], ["O", 0.5694, 0.0495, 0.8252], ["Y", 0.3033, 0.7377, 0.775], ["Y", 0.8279, 0.3519, 0.6695], ["N", 0.6714, 0.5828, 0.686], ["Y", 0.5453, 0.4099, 0.9327], ["O", 0.6479, 0.8127, 0.6389], ["O", 0.3643, 0.7804, 0.912], ["O", 0.8775, 0.8456, 0.902], ["O", 0.7028, 0.8213, 0.9647]]}, "definitions": "The barrier for holes is the channel's valence edge less the insulator's, and that for electrons is the insulator's conduction edge less the channel's. By our own rule, the glass's valence edge passes over one filled level for every 20 anions, which in oxides usually puts it 0.2 to 0.7 eV under the highest, and with nitrogen can put it further. Its conduction edge passes over up to as many empty levels that are spread over fewer than ten atoms.", "run_times": ["r²SCAN and HSE06 on the channel's crystal (8 atoms): 8 s on 16 vCPUs (Intel Xeon).", "melt, quench and vibrations of the glass with PET-MAD, 6 runs (111 atoms): 1,964 to 2,758 s each on 4 vCPUs (AMD EPYC).", "r²SCAN relaxation of the glass in the DFT code, 6 runs (111 atoms): 169 to 713 s each on 16 vCPUs (Intel Xeon).", "levels of the glass in the DFT code, once with HSE06 and twice with dielectric-dependent PBE0, 6 runs (111 atoms): 288 to 372 s each on 16 vCPUs (Intel Xeon).", "melt and quench of the insulator on the channel with PET-MAD, 10 runs (283 atoms): 841 to 4,399 s each on 16 vCPUs (AMD EPYC, Intel Xeon).", "r²SCAN relaxation of the stack in the DFT code, 10 runs (379 atoms): 277 to 618 s each on 16 vCPUs (Intel Xeon)."]}